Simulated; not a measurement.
{"formula": "MgNiIr2B", "space_group": "P4/mmm", "property": "orbital make-up of the electronic states", "method": {"name": "r²SCAN, with Löwdin's projections of the states", "program": "our DFT code", "known_error": "In our tests on 61 crystals, our DFT code and VASP agreed within 0.05 eV on a centre and 1 point on a share nine times in ten, but another choice of orbitals often changes a share by 10 to 60% of itself, and typically moves a centre by 0.1 eV, or by 0.3 for an early metal's d and 0.7 for a metal's p."}, "notes": ["Our DFT code projects the states on free atoms' orbitals, made orthogonal by Löwdin's method, and our own script averages over energy, so counts and shares are approximate.", "A shell's centre is the mean energy of the middle 80% of its filled states, over all its element's atoms, and its marks are the means around their 10% and 90% points. Its count includes its share of the bonds, so a formally empty shell has one too.", "Energies are from the Fermi level, and states are counted down to −12 eV, or −17 for B 2p. A shell may have gaps between its marks, so its centre is a mean and needn't be a level. Weight in a distant band can pull a mark far out, and the centre too.", "Densities of states are of both spins, and are converged to about 5%, except beside narrow peaks and in dips. Those at the Fermi level are averaged over about 0.1 eV, so beside a steep edge they take in its tail.", "The rest of the states lies in shells that aren't named, such as most elements' outer s, or in no orbital, as between the atoms. Most metals' empty p shells aren't projected on, so their neighbours' counts and shares take in part of that weight.", "These states are calculated without spin–orbit coupling, which would split Ir 5d.", "The remaining notes are on the crystal's structure and ground state.", "r²SCAN can give a metal moments that are too large, or that the real one lacks, and can choose the wrong order."], "values": {"filled_shells": {"Ni 3d": {"electrons_per_atom": 8.8, "centre_eV": -2.1, "lower_mark_eV": -4.2, "upper_mark_eV": -0.7}, "Ir 5d": {"electrons_per_atom": 8.1, "centre_eV": -2.91, "lower_mark_eV": -5.8, "upper_mark_eV": -0.8}, "B 2p": {"electrons_per_atom": 2.8, "centre_eV": -5.19, "lower_mark_eV": -7.4, "upper_mark_eV": -1.8}}, "states_at_the_fermi_level_per_eV_per_atom": 0.29, "mean_states_per_eV_per_atom_in_ranges_from_the_fermi_level": {"−1.5 to 0 eV": 1.05, "−0.3 to 0 eV": 0.37, "0 to 0.3 eV": 0.39, "0 to 1.5 eV": 0.28}, "shares_at_the_fermi_level_percent": {"Ir 5d": 57, "Ni 3d": 35, "B 2p": 3, "the rest": 6}, "states_at_the_fermi_level_per_eV_per_atom_of_its_element": {"Ni 3d": 0.51, "Ir 5d": 0.42, "B 2p": 0.042}}, "structure": {"cell": {"a": 4.084, "c": 3.869}, "sites": [["Mg", "1a", 0, 0, 0], ["Ni", "1c", 0.5, 0.5, 0], ["Ir", "2e", 0, 0.5, 0.5], ["B", "1d", 0.5, 0.5, 0.5]], "relaxed_in": "r²SCAN", "starting_structure": "a calculated one from the Alexandria database"}, "ground_state": {"method": "r²SCAN", "program": "our DFT code", "energy_above_hull_meV_per_atom": 99, "magnetic_order": "ferromagnetic"}, "notes_on_the_results": {"notes": ["Within 1.5 eV of the Fermi level the density of states, per eV and atom and averaged over about 0.1 eV, is highest (1.57) at −1.10 eV. Within 1.5 eV of the Fermi level it is lowest (0.17) at +0.70 eV."]}, "run_times": {"this_property": ["Our DFT code, r²SCAN single point with density of states (5 atoms, 9×9×9 k-mesh, 4,352-point k-mesh for the density of states, spin-polarised): 20 s on 16 vCPUs (AMD EPYC)."]}}